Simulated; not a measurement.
{"formula": "Nb3WIr4", "space_group": "Pmmm", "property": "pair of antisites", "of": {"defect": "Nb and W on each other's sites", "charge": 0}, "method": {"name": "r²SCAN supercell, relaxed in a fixed cell", "program": "dft", "known_error": "It wasn't checked against measurement; in our tests larger cells changed it by up to 0.52 eV, and may change it by more where the two atoms aren't neighbours or leave their sites."}, "notes": ["Two nearby atoms of unlike elements, from among Ir, Nb and W, were exchanged in a supercell of 64 atoms that repeats every 11.1 Å, and all atoms were relaxed in the fixed cell.", "An element's sites are numbered in the order in which the structure lists them.", "The values leave out spin–orbit coupling."], "values": {"energy_to_exchange_two_nearby_atoms_eV": -0.05}, "structure": {"cell": {"a": 3.884, "b": 3.999, "c": 8.042}, "sites": [["Nb", "1a", 0, 0, 0], ["Nb", "2r", 0, 0.5, 0.2605], ["W", "1c", 0, 0, 0.5], ["Ir", "1f", 0.5, 0.5, 0], ["Ir", "1h", 0.5, 0.5, 0.5], ["Ir", "2s", 0.5, 0, 0.2542]], "relaxed_in": "r²SCAN", "starting_structure": "a calculated one from the Alexandria database"}, "ground_state": {"method": "r²SCAN", "program": "dft", "energy_above_hull_meV_per_atom": 23, "magnetic_order": "none"}, "notes_on_the_results": {"notes": ["The cheapest pair is Nb2–W (2.78 Å), whose exchange takes −0.05 eV. Since that is below zero, the crystal is lower with some atoms exchanged than in this order.", "The mean distance to the atoms that were nearest to each site goes from 2.81 to 2.77 Å with W on Nb2's site (3 Nb, 1 W and 8 Ir) and from 2.78 to 2.81 Å with Nb on W's site (1 W, 3 Nb and 8 Ir, which end at 2.72 to 2.99 Å).", "A learned potential (PET-OMat) gave DFT its first guesses, and found no other low minimum by pushing the atoms around this pair, leaving aside any in which it goes back. Also relaxed: Nb1–W (4.02 Å), 0.15 eV higher. Further pairs were relaxed only with that potential, which puts Ir2–W (2.79 Å), Ir3–W (2.77 Å), Ir1–W (4.89 Å) and 6 more higher, though it can misrank them."]}, "run_times": {"this_property": ["The learned potential PET-OMat, relaxations of a supercell with an antisite pair (64 atoms, 11 defect positions): 30 s on 16 vCPUs (AMD EPYC).", "r²SCAN relaxation in a fixed cell, 3 runs (64 atoms, 16 k-points): from 94 s (6 steps) to 1.8 min (7 steps) on 16 vCPUs (Intel Xeon), summing to 5.2 min.", "r²SCAN single point, 7 runs: from 17 s (8 atoms, 1,152 k-points) to 6.4 min (64 atoms, 144 k-points) on 16 vCPUs (Intel Xeon), summing to 23 min.", "r²SCAN single point (8 atoms, 128 k-points): 10 s on 4 vCPUs (Intel Xeon).", "Together these used 7.7 vCPU-hours.", "Its runs, timed or not, include those on the perfect crystal."]}}